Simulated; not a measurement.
{"formula": "Zn2Sc2O5", "space_group": "R3m", "property": "surface energy and band edges", "of": {"face": "(1 1 -2 0)", "termination": "Zn2Sc2O5, with Zn2Sc2O5 at 1.67 Å beneath it as cut"}, "method": {"name": "r²SCAN on a slab, with HSE06 for the band edges that are marked so", "program": "dft", "known_error": "In our tests on ten faces, ionisation energies were on average 0.4 eV off in HSE06 and 0.8 in r²SCAN, and up to 1.1 and 1.7 too low (MgO), and seven faces' affinities 0.3 and 0.4 eV off on average, and up to 0.9 and 1.2; the surface energy is untested."}, "notes": ["The cut breaks 9.1 Sc–O (1.93 to 2.17 Å) and 6.1 Zn–O (2.02 to 2.03 Å) bonds per nm², for the two new faces together.", "The slab is bare and stoichiometric. A learned potential (PET-OMat) chose its cut and starting positions, from which r²SCAN relaxed it, with its middle held. A reconstruction may have been missed.", "The remaining notes are on the crystal's structure and ground state.", "The gap in r²SCAN is typically 20 to 30% too narrow, by our tests."], "structure": {"cell": {"a": 3.341, "c": 34.065}, "sites": [["Zn", "3a", 0, 0, 0], ["Zn", "3a", 0, 0, 0.1607], ["Sc", "3a", 0, 0, 0.4138], ["Sc", "3a", 0, 0, 0.5801], ["O", "3a", 0, 0, 0.0808], ["O", "3a", 0, 0, 0.2181], ["O", "3a", 0, 0, 0.3516], ["O", "3a", 0, 0, 0.4765], ["O", "3a", 0, 0, 0.9427]], "relaxed_in": "r²SCAN", "starting_structure": "a calculated one from the Alexandria database", "slab": {"atoms": 90, "thickness_A": 16.7, "surface_cell": {"a": 5.79, "b": 11.52, "gamma": 80.4}}}, "values": {"surface_energy_J_per_m2": 1.07, "ionisation_energy_eV": 5.35, "electron_affinity_eV": 2.31, "ionisation_energy_hse06_eV": 6.11, "electron_affinity_hse06_eV": 1.85, "gap_at_face_eV": 3.04, "tensile_surface_stress_averaged_over_directions_N_per_m": 0.8, "outer_atoms_move_out_from_slab_middle_A": {"Zn": -0.38, "Sc": {"least": -0.45, "greatest": 0.25}, "O": {"least": -0.27, "greatest": 0.22}}}, "ground_state": {"method": "r²SCAN", "program": "dft", "energy_above_hull_meV_per_atom": 106, "magnetic_order": "none"}, "run_times": {"this_property": ["The learned potential PET-OMat, first guess at the structure, which DFT may not use (9 atoms): 9 s on 4 vCPUs (Intel Xeon).", "The learned potential PET-OMat, screening and relaxations of candidate slabs, 5 runs (at most 128 atoms): from 24 s (1 face) to 7.7 min (13 faces) on 16 vCPUs (AMD EPYC), summing to 15 min.", "r²SCAN relaxation in a fixed cell (63 atoms, 6 k-points, cell with vacuum, 5 steps): 22 s on 16 vCPUs (AMD EPYC).", "r²SCAN single point (63 atoms, 8 k-points, cell with vacuum): 22 s on 16 vCPUs (AMD EPYC).", "r²SCAN single point, 3 runs (9 atoms): from 7 s (120 k-points) to 7 s (132 k-points) on 4 vCPUs, summing to 21 s.", "r²SCAN relaxation in a fixed cell (90 atoms, 6 k-points, cell with vacuum, 5 steps): 31 s on 16 vCPUs (AMD EPYC).", "r²SCAN single point, 13 runs: from 13 s (18 atoms, 289 k-points, cell with vacuum) to 6.7 min (108 atoms, 45 k-points, cell with vacuum) on 16 vCPUs, summing to 18 min.", "r²SCAN single point, 3 runs: from 11 s (9 atoms, 108 k-points) to 23 s (18 atoms, 36 k-points, cell with vacuum) on 4 vCPUs (AMD EPYC), summing to 52 s.", "r²SCAN single point with band energies (90 atoms, 8 k-points, bands at 22 k-points, cell with vacuum): 2.3 min on 16 vCPUs (AMD EPYC).", "r²SCAN single point with band energies, 2 runs (9 atoms, bands at 1 k-point): 5 s (64 k-points) and 7 s (100 k-points) on 4 vCPUs (AMD EPYC).", "HSE06 single point with band energies (9 atoms, 64 k-points, bands at 1 k-point): 13 s on 16 vCPUs (Intel Xeon).", "HSE06 single point (63 atoms, 6 k-points, cell with vacuum): 2.1 min on 16 vCPUs (AMD EPYC).", "Together these used 10 vCPU-hours.", "These runs were for 5 cuts of its faces together."]}}